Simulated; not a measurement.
{"fragment": "CH3NC", "formula": "C2H3N", "face": "δ-Ni₂Si(100)", "about": "Part of a network of reactions for the thermal atomic layer deposition of Ni2Si on itself. The slab was cut from the crystal at rev-vdW-DF2's lattice (a = 5.016, b = 3.715, c = 7.040 Å), and is 6.9 Å thick, with its lowest 44% of atoms held and Ni outermost. In rev-vdW-DF2 it had the lowest surface energy, by only 1 to 3%, of 57 endings of 9 low-index faces that aren't polar, each in its smallest cell, at chemical potentials midway between those of the film's equilibria with its two neighbouring solids. In rev-vdW-DF2's tests of this slab with Cl, CO and an adatom, a finer k-mesh than the energies' moved an energy of adsorption by up to 0.007 eV (0.5%), a wider cell (where the site was the same) by 0.009 eV (0.7%), and more held layers by 0.07 eV (5.0%), where the percentages are of those energies' mean size. The film is taken to be this form of the crystal, though it may grow in another, or be amorphous.", "method": "Plane-wave PAW DFT. rev-vdW-DF2 made the structures and vibrations, from starts that learned potentials proposed, and r²SCAN+rVV10, optB88-vdW and RPBE are single points on those structures. optB88-vdW is close kin to rev-vdW-DF2, so their agreement shows little, and RPBE has no dispersion, so it binds large fragments too weakly. A star marks what is adsorbed. Each fragment is alone in its cell on a clean face, where a film that grows is crowded and rough. Energies are electronic, with no zero-point energy unless they say so. The slab is Ni48Si24, with its lowest 32 atoms held, in a cell of 1.05 nm² by 25 Å, with a dipole correction. Its k-mesh is 2×2 shifted for structures and 3×3 for energies, which are extrapolated from a Gaussian smearing of 0.2 eV. Each energy had a search for lower electronic states. rev-vdW-DF2's also tested for a magnet, and the other methods have spin only where it found one. Free molecules and solids were relaxed in rev-vdW-DF2 too, in cells and meshes of their own, and each method has one cutoff for them and the slab. Atoms count as bonded within 1.22 times the sum of their covalent radii plus 0.1 Å, and hollows of different stacking aren't told apart. Wavenumbers are with the slab held still, so by the reduced mass the stretch of a bond to one of its atoms is too low, by up to about half where that atom is much the lighter.", "search": "The learned potential PET-MAD relaxed 112 starts, which were made by docking it at random sites. It then tried 64 changes to the lowest. Another learned potential relaxed 144 more starts. DFT relaxed 5 of the proposed structures.", "known_errors": ["Against 9 binding energies of H, O and small molecules on Ru, Rh and Ir, derived from measurements, the mean absolute error was 0.33 eV (29% of the mean size) in rev-vdW-DF2, 0.49 (43%) in r²SCAN+rVV10, 0.33 (29%) in optB88-vdW and 0.29 (25%) in RPBE. In rev-vdW-DF2, all of them were too strong. RPBE's error is mostly that of NH₃ and two alkanes, which it binds too weakly or not at all. In rev-vdW-DF2, 7 differences between them of over 0.2 eV (0.61 on average) were 25% off, and 100% had the right sign. So rev-vdW-DF2 missed our pass mark (0.2 eV and 25%, with differences under 50% off and 85% right in sign). Trends between faces are barely tested. No measured case had a halogen, a precursor or a large ligand, or was on Mo or a compound.", "A random 75 early fragments were searched again, about three times as hard and from another seed. In rev-vdW-DF2 that found a state over 0.1 eV lower (3% of a mean formation energy) in 6 of them, by at most 0.8 eV. The larger ones among them had had about 50 to 65 starts on PET-MAD, where later ones have 112."], "formation_energy_eV": {"reaction": "2 CH4(g) + NH3(g) → CH3NC* + 4 H2(g)", "rev-vdW-DF2": 2.43, "r²SCAN+rVV10": 2.67, "optB88-vdW": 2.4, "RPBE": 3.26, "range": "0.86 eV, 32% of their mean size (0.27 eV without RPBE)", "signs": "agree"}, "in_rev-vdW-DF2": {"bonded": "C to 1 Ni; N to 1 Ni", "bonds_to_the_slab_Å": {"C1–Ni(s)": [1.78], "N2–Ni(s)": [1.98]}, "own_bonds_Å": {"C1–N2": 1.24, "N2–C3": 1.45, "C3–H4": 1.1, "C3–H5": 1.1, "C3–H6": 1.1}, "bader_charge_e": -0.27, "bader_charges_e": {"C1": 0.55, "N2": -1.32, "C3": 0.37, "H4": 0.04, "H5": 0.05, "H6": 0.05}, "work_function_eV": {"clean": 4.95, "with_it": 4.22}, "d_band_centre_of_the_bonded_atoms_when_clean_eV": -1.33, "largest_move_of_a_slab_atom_Å": 0.4, "wavenumbers_cm-1": "52 117 129 176 217 285 363 491 954 1096 1100 1383 1426 1442 1751 2952 3026 3037", "poses_and_their_eV_above_it_on_the_structures_mesh": [["C to 1 Ni; N to 1 Ni", 0.0], ["C to 1 Ni", 0.04], ["C to 1 Ni", 0.05]], "structure_Å": "C1 0.00 0.00 1.29; N2 0.76 -0.84 1.79; C3 1.02 -1.34 3.13; H4 0.37 -0.82 3.85; H5 0.81 -2.42 3.14; H6 2.07 -1.18 3.37; Ni(s) -0.87 0.97 0.07; Ni(s) 1.57 -1.35 0.06"}, "run_times": ["a search for a fragment's poses with the learned potential PET-MAD (78 atoms): 627 s on 16 vCPUs (AMD EPYC).", "relaxations with a learned potential, and not DFT (78 atoms): 29 s on one shared H100.", "rev-vdW-DF2 relaxation of a slab, 6 runs (72 to 78 atoms): 23 to 310 s each on 16 vCPUs (AMD EPYC, Intel Xeon).", "rev-vdW-DF2 single point on a slab, with a search for lower electronic states, 4 runs (72 to 78 atoms): 17 to 571 s each on 16 vCPUs (AMD EPYC, Intel Xeon).", "r²SCAN+rVV10 single point on a slab, with a search for lower electronic states, 2 runs (72 to 78 atoms): 100 to 445 s each on 16 vCPUs (AMD EPYC, Intel Xeon).", "optB88-vdW single point on a slab, with a search for lower electronic states, 2 runs (72 to 78 atoms): 37 to 177 s each on 16 vCPUs (AMD EPYC, Intel Xeon).", "RPBE single point on a slab, with a search for lower electronic states, 2 runs (72 to 78 atoms): 30 to 110 s each on 16 vCPUs (AMD EPYC, Intel Xeon).", "rev-vdW-DF2 force constants of an adsorbate by finite differences in the DFT code (78 atoms): 490 s on 16 vCPUs (AMD EPYC)."]}